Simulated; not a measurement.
{"formula": "LaPd2Ge", "space_group": "Pnma", "property": "surface energy and work function", "of": {"face": "(1 0 0)", "termination": "La, with Ge at 0.71 Å beneath it as cut"}, "method": {"name": "r²SCAN on a slab", "program": "dft", "known_error": "In our r²SCAN tests, work functions were 0.2 eV too low on average and up to 0.7 (37 faces of 16 crystals), and five elements' mean surface energies within 21% of measurement; compounds' are untested."}, "notes": ["The surface stress is rough: in our test on one face of a metal, it went from 0.8 to 1.9 N/m with the mesh and the thickness.", "The cut breaks 19.6 La–Pd (3.05 to 3.44 Å), 9.8 La–Ge (3.18 to 3.19 Å), 9.8 Pd–Ge (2.74 Å), 4.9 La–La (3.97 Å) and 4.9 Pd–Pd (2.99 Å) bonds per nm², for the two new faces together.", "The slab is bare and stoichiometric. A learned potential (PET-OMat) chose its cut and starting positions, from which r²SCAN relaxed it. A reconstruction may have been missed, and no other thickness was tried."], "structure": {"cell": {"a": 7.789, "b": 6.966, "c": 5.863}, "sites": [["La", "4c", 0.0345, 0.25, 0.1557], ["Pd", "8d", 0.1742, 0.0517, 0.5883], ["Ge", "4c", 0.3747, 0.25, 0.8434]], "relaxed_in": "r²SCAN", "starting_structure": "a calculated one from the Open Quantum Materials Database", "slab": {"atoms": 32, "thickness_A": 15.6, "surface_cell": {"a": 5.86, "b": 6.97, "gamma": 90.0}}}, "values": {"surface_energy_J_per_m2": 1.14, "work_function_eV": 2.66, "tensile_surface_stress_averaged_over_directions_N_per_m": 1.6, "outer_atoms_move_out_from_slab_middle_A": {"La": -0.19}}, "ground_state": {"method": "r²SCAN", "program": "dft", "energy_above_hull_meV_per_atom": 3, "magnetic_order": "none"}, "run_times": {"this_property": ["The learned potential PET-OMat, first guess at the structure, which DFT may not use (16 atoms): 11 s on 4 vCPUs (Intel Xeon).", "The learned potential PET-OMat, screening and relaxations of candidate slabs, 3 runs (at most 112 atoms): from 90 s (1 face) to 3.3 min (13 faces) on 16 vCPUs, summing to 6.7 min.", "r²SCAN relaxation in a fixed cell, 3 runs (cell with vacuum, 5 steps): from 69 s (32 atoms, 35 k-points) to 2.2 min (32 atoms, 42 k-points) on 16 vCPUs (Intel Xeon), summing to 4.5 min.", "r²SCAN single point, 3 runs: from 4.0 min (16 atoms, 720 k-points) to 13 min (48 atoms, 48 k-points, cell with vacuum) on 4 vCPUs (Intel Xeon), summing to 21 min.", "r²SCAN single point, 3 runs: from 41 s (16 atoms, 700 k-points) to 1.7 min (32 atoms, 80 k-points, cell with vacuum) on 16 vCPUs (Intel Xeon), summing to 3.4 min.", "Together these used 5.3 vCPU-hours.", "These runs were for 3 cuts of its faces together."]}}